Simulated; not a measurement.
{"material": "amorphous SiO₂/largely crystalline HfO₂ with an oxide layer of 50% Hg and 50% Zr", "family": "dipole layers between amorphous silica and largely crystalline hafnia", "design": {"dopant": "Zr", "codopant": "Hg", "share": 50}, "added_cations_1e14_per_cm2": {"Hg": 3.63, "Zr": 3.63}, "method": "Learned potentials made this structure. NEP89 quenched the two films, and PET-MAD relaxed them, and then, with every mass set to 25 u, melted the middle of the stack at 5000 K, held it at 3200 K for 4.5 ps, cooled it to 1400 K in 9 ps and then to 100 K, and relaxed it. r²SCAN at 500 eV (PAW, Γ point, dipole correction) then relaxed it for up to 12 steps, towards 0.12 eV/Å. Atoms tagged 0 stayed where the potentials put them, and those tagged 2 moved as one body. The undoped stacks' and crystalline oxides' values were calculated beforehand in the DFT code, with the same PAW files. A threshold shift is the vacuum step of a blank, which is the same stack with a layer of HfO₂, less this stack's.", "check_against_measurements": "This method missed its check: for six elements, differences between mean shifts were 0.32 V off, where 0.25 was allowed and predicting no change gives 0.44. That supports a large change's direction, and not its size. The other quantities are unchecked. No measured shift was compared for Hg. No measured shift was compared for Zr.", "limits": "There is no silicon channel, gate metal or fixed charge, and the layer was put at the interface by hand. The potentials have no explicit long-range electrostatics. PET-MAD's energies favour large dipoles more than r²SCAN's do, so it probably exaggerates differences between layers. The slab's free faces can set its gap. The melt's height is fixed by an assumed volume for each oxide, which the added thickness mostly repeats.", "note": "This is one small glass. Its step scatters from glass to glass by 0.6 to 1.2 V, depending on the layer, so only the mean of many is a prediction. A state's shares are as the DFT code divides it among the atoms, and another division would give other shares.", "zero_of_the_shifts": "The blank only adds HfO₂ to HfO₂, which should shift nothing, yet its vacuum step lies 0.26 ± 0.05 V from that of the stack with no layer, for an unknown cause. So the zero of these shifts is unsure by about that much, and those from the blank were mostly more negative than the measured ones.", "left_out_of_the_mean_because": "the gap was under 0.2 eV", "r2SCAN": {"vacuum_step_hafnia_less_silica_eV": -1.325, "slab_gap_eV": 0.024, "highest_filled_state_shares": {"O": 0.95, "Si": 0.0, "Hf": 0.04, "Hg": 0.01, "Zr": 0.0}, "lowest_empty_state_shares": {"O": 0.94, "Si": 0.0, "Hf": 0.03, "Hg": 0.02, "Zr": 0.01}, "threshold_shift_V": 0.409, "largest_force_left_eV_per_angstrom": 0.116, "dopants": {"Hg": {"effective_coordination_number": 1.82, "oxygen_bond_angstrom": 2.152, "share_of_its_oxygens_on_Si": 0.33, "share_of_its_oxygens_on_Hf": 0.67}, "Zr": {"effective_coordination_number": 5.12, "oxygen_bond_angstrom": 2.056, "share_of_its_oxygens_on_Si": 0.47, "share_of_its_oxygens_on_Hf": 0.58}}, "Si_O_Si_bridges": 42, "oxygens_on_one_Si": 12, "O_O_bonds": 0}, "structure_from_the_learned_potentials": {"cell_angstrom": [10.5, 10.5, 30.0], "elements": "O O O O O O O O O O Si O O Si O Si O Si Si Si O O Si O Si Si O O O O O O O O O Si Si Si Si O O O O Si Si Si Si O O O O O O Si O Si Si Si O Si Si O O O Si O O O O O O O O O Hf O O Hf O O O O Hf Hf O Hf Hf O O O O O O O Hf Hf Hf O O O Hf O O O O Hf O O O O O Hf Hf O O O O Hf O O O Hf Hf O O Hf Hf O O O Hf O Hf O O Hf Hf O Hf O Hf O O O O O Hg O O Zr O O Hg O Zr O O O O Zr Zr Hg O Hg", "tags": "11111101011001100110110011000111111010000000110010101101010001010100000021221212222211112112111112211221111222121222221121212211222221111121221111111111111111111111", "positions_angstrom": [[2.742, 4.73, 13.124], [4.386, 6.662, 13.276], [9.349, 9.846, 11.368], [0.774, 0.85, 10.803], [7.565, 4.676, 10.45], [0.295, 4.657, 13.797], [4.453, 9.65, 7.244], [3.485, 9.386, 15.57], [8.537, 1.467, 6.796], [9.796, 3.421, 10.526], [4.11, 5.256, 12.481], [7.376, 3.233, 5.483], [0.946, 4.693, 7.484], [5.456, 2.952, 13.931], [5.693, 0.062, 11.01], [6.876, 3.673, 9.406], [5.668, 2.308, 7.008], [5.86, 0.1, 12.61], [0.645, 2.5, 10.671], [7.638, 4.477, 6.524], [9.594, 5.948, 11.607], [6.965, 2.11, 9.897], [7.037, 1.801, 6.268], [3.736, 7.984, 9.303], [10.371, 4.876, 15.362], [10.253, 10.277, 10.093], [4.227, 7.091, 6.897], [0.634, 2.072, 7.076], [2.06, 8.692, 7.378], [9.877, 1.196, 16.678], [6.891, 3.071, 14.637], [4.051, 5.725, 10.894], [7.4, 10.396, 12.982], [1.378, 2.956, 11.998], [0.605, 9.589, 15.802], [10.15, 5.696, 7.508], [9.752, 10.437, 15.614], [1.544, 3.213, 7.814], [5.978, 0.838, 9.655], [6.539, 0.26, 5.891], [0.088, 8.867, 9.21], [5.784, 6.479, 8.873], [7.687, 3.846, 8.022], [4.573, 2.698, 8.134], [5.553, 7.737, 12.896], [4.801, 6.956, 10.089], [0.469, 8.68, 7.628], [9.09, 5.178, 6.383], [5.7, 7.654, 11.256], [5.279, 3.87, 9.048], [5.062, 9.287, 13.174], [10.352, 9.984, 6.852], [5.289, 1.467, 13.227], [8.939, 9.907, 12.963], [9.738, 0.863, 8.983], [1.537, 3.674, 13.402], [5.798, 6.813, 7.266], [9.197, 4.976, 10.436], [4.536, 1.378, 9.089], [9.944, 0.983, 7.382], [3.575, 8.362, 7.714], [6.781, 7.369, 13.831], [6.461, 5.6, 6.437], [1.604, 2.546, 14.539], [6.073, 9.755, 7.107], [4.254, 2.982, 15.025], [9.519, 5.755, 9.001], [6.605, 8.215, 6.955], [3.15, 3.108, 7.473], [6.627, 10.364, 8.523], [1.504, 2.949, 9.401], [10.481, 7.232, 7.111], [4.627, 1.406, 22.7], [2.119, 7.714, 17.83], [1.125, 8.127, 24.09], [1.122, 9.381, 22.506], [1.026, 2.64, 18.65], [6.373, 5.542, 22.989], [8.151, 2.516, 18.651], [1.127, 6.655, 22.702], [6.373, 4.168, 24.46], [8.121, 9.383, 22.507], [9.874, 5.544, 22.989], [4.626, 2.875, 24.091], [10.348, 7.902, 20.356], [1.069, 4.028, 20.389], [9.893, 1.276, 19.199], [9.814, 5.264, 20.904], [8.124, 6.658, 22.699], [1.093, 5.508, 19.016], [2.483, 1.286, 16.997], [1.128, 4.13, 22.51], [6.29, 5.199, 20.58], [6.028, 0.086, 20.836], [2.968, 6.562, 19.227], [1.133, 9.294, 20.473], [2.755, 1.352, 19.104], [2.876, 1.728, 24.517], [2.874, 4.169, 24.468], [9.504, 7.79, 17.567], [8.139, 3.899, 20.368], [9.87, 1.729, 24.517], [2.876, 6.979, 24.517], [8.336, 5.118, 18.769], [9.182, 8.464, 13.617], [6.431, 6.097, 18.586], [2.766, 2.83, 20.546], [6.374, 9.419, 24.465], [8.125, 1.411, 22.691], [4.624, 6.658, 22.698], [4.624, 2.133, 18.952], [9.872, 0.293, 22.99], [4.645, 3.735, 20.403], [6.373, 6.976, 24.516], [9.874, 6.979, 24.515], [4.63, 9.382, 22.504], [4.622, 4.13, 22.508], [2.874, 0.293, 22.989], [4.305, 4.929, 18.627], [9.87, 2.795, 20.562], [1.123, 1.406, 22.706], [4.604, 9.251, 20.139], [4.626, 8.127, 24.089], [10.194, 0.239, 20.89], [2.875, 9.42, 24.458], [8.124, 2.877, 24.086], [6.533, 1.149, 19.148], [6.45, 2.704, 20.59], [8.124, 4.135, 22.504], [6.379, 1.726, 24.514], [8.124, 8.127, 24.091], [9.873, 4.17, 24.461], [6.377, 0.29, 22.989], [2.931, 5.284, 20.882], [2.898, 0.149, 20.841], [2.147, 9.515, 17.089], [9.774, 6.564, 19.089], [5.972, 9.726, 18.528], [1.124, 2.879, 24.094], [3.546, 10.004, 18.556], [2.875, 5.541, 22.994], [9.869, 9.42, 24.462], [4.9, 7.37, 19.267], [7.7, 7.446, 19.469], [9.666, 0.432, 14.033], [6.511, 4.545, 17.142], [2.278, 8.443, 13.928], [8.341, 0.061, 18.987], [9.484, 6.186, 15.371], [8.166, 7.605, 15.244], [0.983, 10.431, 18.731], [6.433, 1.41, 16.954], [0.547, 7.074, 12.555], [2.813, 8.072, 20.536], [7.605, 3.063, 16.529], [1.198, 4.626, 16.273], [9.503, 3.601, 15.915], [5.223, 4.104, 12.768], [6.854, 7.357, 16.888], [1.018, 2.56, 16.438], [7.814, 8.851, 18.081], [4.994, 0.181, 16.129], [8.383, 9.588, 15.983], [4.235, 3.941, 16.785]]}, "structure_after_r2SCAN": {"cell_angstrom": [10.5, 10.5, 30.0], "elements": "O O O O O O O O O O Si O O Si O Si O Si Si Si O O Si O Si Si O O O O O O O O O Si Si Si Si O O O O Si Si Si Si O O O O O O Si O Si Si Si O Si Si O O O Si O O O O O O O O O Hf O O Hf O O O O Hf Hf O Hf Hf O O O O O O O Hf Hf Hf O O O Hf O O O O Hf O O O O O Hf Hf O O O O Hf O O O Hf Hf O O Hf Hf O O O Hf O Hf O O Hf Hf O Hf O Hf O O O O O Hg O O Zr O O Hg O Zr O O O O Zr Zr Hg O Hg", "tags": "11111101011001100110110011000111111010000000110010101101010001010100000021221212222211112112111112211221111222121222221121212211222221111121221111111111111111111111", "positions_angstrom": [[2.715, 4.781, 13.118], [4.382, 6.664, 13.266], [9.294, 9.89, 11.326], [0.767, 0.843, 10.808], [7.566, 4.674, 10.457], [0.258, 4.698, 13.714], [4.453, 9.65, 7.244], [3.406, 9.57, 15.421], [8.537, 1.467, 6.796], [9.791, 3.418, 10.534], [4.077, 5.28, 12.443], [7.376, 3.233, 5.483], [0.946, 4.693, 7.484], [5.425, 2.962, 13.833], [5.686, 0.024, 10.984], [6.876, 3.673, 9.406], [5.668, 2.308, 7.008], [5.824, 0.09, 12.574], [0.642, 2.495, 10.659], [7.638, 4.477, 6.524], [9.631, 5.956, 11.58], [6.963, 2.11, 9.913], [7.037, 1.801, 6.268], [3.736, 7.984, 9.303], [10.356, 4.969, 15.268], [10.25, 10.279, 10.078], [4.227, 7.091, 6.897], [0.634, 2.072, 7.076], [2.06, 8.692, 7.378], [9.759, 1.318, 16.596], [6.864, 3.1, 14.54], [4.003, 5.748, 10.869], [7.354, 10.405, 12.985], [1.41, 2.976, 11.957], [0.492, 9.693, 15.747], [10.15, 5.696, 7.508], [9.655, 10.555, 15.533], [1.544, 3.213, 7.814], [5.978, 0.838, 9.655], [6.539, 0.26, 5.891], [0.088, 8.867, 9.21], [5.784, 6.479, 8.873], [7.687, 3.846, 8.022], [4.573, 2.698, 8.134], [5.538, 7.732, 12.853], [4.788, 6.954, 10.065], [0.469, 8.68, 7.628], [9.09, 5.178, 6.383], [5.693, 7.645, 11.23], [5.279, 3.87, 9.048], [5.041, 9.274, 13.151], [10.352, 9.984, 6.852], [5.25, 1.47, 13.162], [8.901, 9.975, 12.909], [9.738, 0.863, 8.983], [1.513, 3.718, 13.347], [5.798, 6.813, 7.266], [9.192, 4.967, 10.421], [4.536, 1.378, 9.089], [9.944, 0.983, 7.382], [3.575, 8.362, 7.714], [6.8, 7.353, 13.745], [6.461, 5.6, 6.437], [1.554, 2.582, 14.482], [6.073, 9.755, 7.107], [4.235, 2.983, 14.94], [9.519, 5.755, 9.001], [6.605, 8.215, 6.955], [3.15, 3.108, 7.473], [6.627, 10.364, 8.523], [1.504, 2.949, 9.401], [10.481, 7.232, 7.111], [4.534, 1.539, 22.566], [2.072, 7.813, 17.642], [1.032, 8.26, 23.956], [1.03, 9.514, 22.372], [0.947, 2.752, 18.552], [6.281, 5.676, 22.855], [8.067, 2.667, 18.548], [1.034, 6.789, 22.568], [6.28, 4.301, 24.326], [8.028, 9.516, 22.373], [9.782, 5.677, 22.855], [4.534, 3.008, 23.957], [10.263, 8.03, 20.228], [0.984, 4.134, 20.262], [9.799, 1.396, 19.078], [9.714, 5.4, 20.754], [8.031, 6.792, 22.565], [1.013, 5.627, 18.892], [2.428, 1.391, 16.904], [1.035, 4.263, 22.376], [6.211, 5.338, 20.434], [5.946, 0.23, 20.705], [2.884, 6.68, 19.065], [1.05, 9.421, 20.351], [2.682, 1.478, 18.992], [2.784, 1.861, 24.383], [2.781, 4.302, 24.334], [9.406, 7.946, 17.48], [8.047, 4.043, 20.245], [9.777, 1.862, 24.383], [2.784, 7.112, 24.383], [8.236, 5.274, 18.624], [9.193, 8.545, 13.58], [6.317, 6.217, 18.415], [2.684, 2.95, 20.434], [6.281, 9.552, 24.331], [8.032, 1.544, 22.557], [4.532, 6.791, 22.564], [4.536, 2.277, 18.829], [9.779, 0.426, 22.856], [4.54, 3.884, 20.281], [6.28, 7.11, 24.382], [9.782, 7.112, 24.381], [4.538, 9.515, 22.37], [4.529, 4.264, 22.374], [2.781, 0.426, 22.855], [4.234, 5.068, 18.464], [9.775, 2.924, 20.441], [1.031, 1.539, 22.572], [4.494, 9.344, 20.07], [4.533, 8.26, 23.955], [10.098, 0.359, 20.752], [2.782, 9.553, 24.324], [8.032, 3.01, 23.952], [6.43, 1.334, 19.034], [6.35, 2.851, 20.48], [8.032, 4.268, 22.37], [6.286, 1.859, 24.38], [8.031, 8.261, 23.956], [9.78, 4.304, 24.327], [6.284, 0.424, 22.855], [2.859, 5.406, 20.731], [2.814, 0.256, 20.709], [2.09, 9.629, 16.932], [9.722, 6.675, 18.987], [5.842, 9.848, 18.47], [1.032, 3.012, 23.96], [3.504, 10.107, 18.44], [2.783, 5.674, 22.86], [9.777, 9.553, 24.328], [4.817, 7.498, 19.147], [7.61, 7.58, 19.325], [9.604, 0.541, 13.956], [6.448, 4.638, 17.009], [2.294, 8.618, 13.714], [8.225, 0.198, 18.86], [9.502, 6.296, 15.328], [8.151, 7.685, 15.136], [0.936, 10.545, 18.605], [6.371, 1.51, 16.872], [0.569, 7.17, 12.417], [2.712, 8.181, 20.382], [7.57, 3.154, 16.412], [1.179, 4.698, 16.183], [9.461, 3.721, 15.841], [5.185, 4.114, 12.689], [6.772, 7.484, 16.774], [0.946, 2.654, 16.355], [7.704, 9.0, 17.935], [4.902, 0.386, 15.956], [8.286, 9.701, 15.888], [4.174, 4.054, 16.631]]}, "run_times": ["melt and quench of 2 cells with the learned potential PET-MAD, 64 runs (164 atoms): 2,432 to 6,068 s each on 4 vCPUs (AMD EPYC, Intel Xeon).", "r²SCAN relaxation, 117 runs (164 atoms): 139 to 2,108 s each on 16 vCPUs (AMD EPYC, Intel Xeon).", "HSE06 single point, 2 runs (164 atoms): 415 to 482 s each on 16 vCPUs (AMD EPYC)."]}